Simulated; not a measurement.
{"formula": "HgSe", "space_group": "F-43m", "property": "the gap and the moments in HISS, a hybrid with two range separations", "method": {"name": "a middle-range hybrid, starting from the crystal as relaxed in r²SCAN+rVV10", "program": "dft", "run_in": "HISS", "in_general": "HISS has exact exchange only at middle range (Lucero et al., 2012). Spin–orbit coupling and zero-point motion are left out. Allowing for those, in our tests it usually beat HSE06 in main-group semiconductors above 1.5 eV (tetrahedral ones mostly within 0.3), copper and silver halides, and wide-gap ionic crystals, though there it stays too narrow. Narrower gaps were too wide, and transition-metal oxides' by up to 3 eV. The DFT code gives the levels and the moments, and our own scripts find the band edges among them.", "caveats": ["The authors of HISS fitted its three parameters partly to the band gaps of a small set of solids, and this crystal may have been among them."]}, "notes": ["The DFT code calculated the crystal as relaxed in r²SCAN+rVV10, with no atom moved, in HISS, which has exact exchange only at middle range, on PBE: at most 36%, where two electrons are 0.8 Å apart, and none where they meet or are far apart."], "values": {"band_gap_by_HISS_in_eV": 0.13, "excess_of_the_least_direct_gap_over_the_band_gap_by_HISS_in_eV": 0}, "structure": {"cell": {"a": 6.144}, "sites": [["Hg", "4a", 0, 0, 0], ["Se", "4c", 0.25, 0.25, 0.25]], "relaxed_in": "r²SCAN+rVV10", "starting_structure": "a measured one from the Crystallography Open Database"}, "notes_on_the_results": {"notes": ["Band gap (HISS): 0.13 eV, direct, at Γ.", "Band gap (r²SCAN+rVV10): none, or under 0.05 eV, as the valence and conduction bands touch or nearly do. The density of states at the Fermi level, averaged over about 0.1 eV, is under 0.02 per eV per atom."]}, "run_times": {"this_calculation": ["HISS single point (2 atoms, 6×6×6 k-mesh): 5 s on 16 vCPUs (Intel Xeon).", "HISS single point with band energies, 3 runs (2 atoms, 6×6×6 k-mesh, bands at 2 k-points): 10 to 13 s each on 16 vCPUs (Intel Xeon), summing to 34 s.", "Together these used 10 vCPU-minutes."]}}